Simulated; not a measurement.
{"formula": "Ca5Sn2As6", "space_group": "Pbam", "property": "point defect", "of": {"defect": "Co on Sn's site"}, "method": {"name": "HSE06 supercell at one k-point, with the atoms held where r²SCAN+rVV10 left them after a search in PBEsol, and corrected for its size", "program": "VASP 6.6.1, with our DFT code for the band gap and the permittivities, and pydefect 0.10.1 for the correction", "known_error": "Twelve levels of V to Ni in five semiconductors, none an oxide or halide, lay 0.2 eV too near the valence band on average and up to 0.75."}, "notes": ["Charges from +3 to −3 were calculated, in a supercell of 78 atoms whose images lie 11.8 Å apart. There, at one mean-value k-point, away from Γ, VASP relaxed 34 defect structures with PBEsol, and then, with r²SCAN+rVV10, the best at each charge that the defect held. A relaxation stops, often at its first step in the second functional, once it is predicted to gain under 4 meV more in the first or 8 meV in the second, and that gain is counted. One that runs out of steps may have up to 50 meV left. The size correction (after Kumagai and Oba) uses a static permittivity of 18 to 21 by axis.", "VASP then ran HSE06 on six of the defect's structures and on the perfect cell, with the atoms held. Those are the states that were stable in r²SCAN or might become so, with any other spin that lay lowest in PBEsol but that neither of the two could hold, and the hybrid hasn't tested any other charge. The valence-band top is the perfect cell's highest level, moved by r²SCAN's step from its k-point to the true top, and the gap of 0.8 eV is HSE06's by our DFT code. These values leave out spin–orbit coupling, which hardly changes the ground state's gap.", "Where Co has a partly filled d or f shell, its levels are less sure, since its structures and spins come from semilocal functionals, and a hybrid too can misplace such a shell.", "Only the nearest neighbours are listed, so longer bonds may be left out."], "caution": "Some of these results are doubtful; see the notes after them.", "structure": {"cell": {"a": 11.806, "b": 13.577, "c": 4.124}, "sites": [["Ca", "2a", 0, 0, 0], ["Ca", "4g", 0.1234, 0.2396, 0], ["Ca", "4g", 0.128, 0.5656, 0], ["Sn", "4h", 0.2141, 0.8927, 0.5], ["As", "4g", 0.1259, 0.7982, 0], ["As", "4h", 0.0674, 0.3877, 0.5], ["As", "4h", 0.1693, 0.0808, 0.5]], "relaxed_in": "r²SCAN+rVV10", "starting_structure": "a calculated one from the Materials Project"}, "values": {"host_band_gap_eV": 0.8, "stable_charges": [0, -1, -2], "transition_levels": [{"charges": "0/-1", "above_valence_band_eV": 0.13, "below_conduction_band_eV": 0.67}, {"charges": "-1/-2", "above_valence_band_eV": 0.18, "below_conduction_band_eV": 0.62}]}, "ground_state": {"method": "r²SCAN+rVV10", "program": "our DFT code", "energy_above_hull_meV_per_atom": 0, "magnetic_order": "none"}, "notes_on_the_results": {"notes": ["As the Fermi level rises through the gap, the defect's charge goes from 0 to −1, then −2. (0/−1) lies 0.13 eV above the valence-band top and 0.67 eV below the conduction-band bottom. (−1/−2) lies 0.18 eV above the valence-band top and 0.62 eV below the conduction-band bottom. No positive state was found to be stable in the gap.", "Counting from the valence-band top, the study from r²SCAN+rVV10's energies, in the same gap, has (0/−1) at 0.20 eV; (−1/−2) at 0.44 eV.", "At a charge of −1, with four unpaired electrons and 77% of the atoms' spin on one Co, it has 4 As at 2.33 to 2.45 Å, where Sn had 4 As at 2.58 to 2.64 Å. At a charge of −2, with three unpaired electrons and 92% of the atoms' spin on one Co, it has 4 As at 2.44 to 2.48 Å, where Sn had 4 As at 2.58 to 2.64 Å. At a charge of 0, with three unpaired electrons and 86% of the atoms' spin on one Co, it has 4 As at 2.32 to 2.46 Å, where Sn had 4 As at 2.58 to 2.64 Å, and lies 0.3 Å off the site.", "In HSE06 some of the charge is in a band at a charge of +2, so that state is left out.", "At a charge of 0, HSE06 leaves a force of 0.7 eV/Å, net of any in the perfect cell, on an atom, so that state might gain up to some tenths of an eV by relaxing.", "In r²SCAN another spin lay about as low at a charge of 0 and −1. The hybrid may not have been run with that spin, so such a charge may be more stable than it seems here.", "The charge −1 is stable by only 0.02 eV, which is within this method's error, so it may not be stable at all.", "The remaining notes are on the crystal's structure and ground state.", "At its size, the gap in r²SCAN+rVV10 is typically 20 to 40% too narrow, by our tests, and can be under half the real one."]}, "run_times": {"this_property": ["Our DFT code, r²SCAN single point (26 atoms, 20 k-points): 49 s on 4 vCPUs (AMD EPYC).", "Our DFT code, r²SCAN single point (26 atoms, 72 k-points): 22 s on 16 vCPUs (AMD EPYC).", "Our DFT code, r²SCAN single point with band energies, 2 runs (26 atoms, 40 k-points): 20 s (bands at 21 k-points) and 45 s (bands at 75 k-points) on 16 vCPUs (AMD EPYC).", "Our DFT code, HSE06 single point with band energies (26 atoms, 24 k-points, bands at 7 k-points): 7.2 min on 32 vCPUs (AMD EPYC).", "Our DFT code, r²SCAN single point with band energies (26 atoms, 32 k-points, bands at 4 k-points): 47 s on 4 vCPUs (AMD EPYC).", "Our DFT code, r²SCAN DFPT Γ-point phonons, permittivity and Born charges with their ground state (26 atoms, 72 k-points, further k-points of its own for the field's response): 9.7 min on 16 vCPUs (AMD EPYC).", "pydefect, finite-size charge corrections, 42 runs: 2 to 3 s each on 4 vCPUs, summing to 98 s.", "Its runs, timed or not, include those on the perfect crystal, and the semilocal search for the defect's structures."]}}